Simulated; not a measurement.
{"formula": "CaMo2O4", "space_group": "Fd-3m", "property": "surface energy and band edges", "of": {"face": "(1 1 1)", "termination": "half a plane of Mo, with Ca at 0.66 Å beneath it as cut"}, "method": {"name": "r²SCAN+U (U = 2.7 eV on Mo) on a slab, with HSE06 for the band edges that are marked so", "program": "dft"}, "notes": ["The cut leaves half of one plane on each side, and a face that ends in a whole plane can have very different values.", "The cut breaks 8.3 Mo–O (2.15 to 2.16 Å) and 5.5 Ca–O (2.23 Å) bonds per nm², for the two new faces together.", "With a U, the d or f electrons at a face may have several states, and no other was sought.", "The slab is bare and stoichiometric. A learned potential (PET-OMat) chose its cut and starting positions, from which r²SCAN+U relaxed it, with its middle held.", "The remaining notes are on the crystal's structure and ground state.", "The gap in r²SCAN+U may be too narrow, but a U on Mo or W can also open a gap in a crystal that is really a metal.", "r²SCAN+U can choose the wrong magnetic order, or give one to a crystal that really has none."], "caution": "Some of these results are doubtful; see the notes after them.", "structure": {"origin_choice": 2, "cell": {"a": 9.142}, "sites": [["Ca", "8a", 0.125, 0.125, 0.125], ["Mo", "16d", 0.5, 0.5, 0.5], ["O", "32e", 0.2656, 0.2656, 0.2656]], "relaxed_in": "r²SCAN+U (U = 2.7 eV on Mo)", "starting_structure": "a calculated one from the Materials Project", "slab": {"atoms": 84, "thickness_A": 15.8, "surface_cell": {"a": 6.39, "b": 11.32, "gamma": 90.0}}}, "values": {"surface_energy_J_per_m2": null, "ionisation_energy_eV": null, "electron_affinity_eV": null}, "ground_state": {"method": "r²SCAN+U", "program": "dft", "energy_above_hull_meV_per_atom": 34, "magnetic_order": "antiferromagnetic"}, "notes_on_the_results": {"notes": ["The slab, or the cell that it's set against, may not have kept the crystal's state of spins and orbitals, since the slab has under a quarter of that cell's gap. So its figures are unreliable, and none is given as a value.", "The remaining notes are on the crystal's structure and ground state.", "The crystal lies 34 meV per atom above another structure of this formula, one from the Materials Project in space group Pnma.", "In its magnetic order, a distortion strains the crystal by up to 2.2% and shifts atoms by up to 0.06 Å, which is averaged out in the structure that is given.", "A U works against bonds between atoms of Mo or W, and favours moments in their place. In this crystal, atoms of Mo or W have moments, and their polyhedra share edges or faces. Not all such neighbours really bond. But if these do, their moments, their couplings and the gap may be false, and a form with shorter bonds may be more stable. An oxide may also seem much more stable than it is: of 36 with such moments, the U lowered the energy above the hull in 28, and by over 100 meV per atom in 11."], "on_the_method": {"known_error": "None applies, since it gives no value."}}, "run_times": {"this_property": ["The learned potential PET-OMat, first guess at the structure, which DFT may not use (28 atoms): 10 s on 4 vCPUs (Intel Xeon).", "The learned potential PET-OMat, screening and relaxations of candidate slabs, 5 runs: from 9 s (at most 96 atoms) to 5.3 min (at most 200 atoms, 2 faces) on 16 vCPUs, summing to 14 min.", "r²SCAN+U single point, 15 runs (spin-polarised): from 30 s (56 atoms, 4 k-points, cell with vacuum) to 7.7 min (168 atoms, 4 k-points, cell with vacuum) on 16 vCPUs (AMD EPYC), summing to 47 min.", "r²SCAN+U single point, 2 runs (28 atoms, spin-polarised): 42 s (48 k-points) and 63 s (40 k-points) on 4 vCPUs.", "r²SCAN+U single point, 5 runs (spin-polarised, cell with vacuum): from 6.0 min (84 atoms, 45 k-points) to 30 min (84 atoms, 81 k-points) on 32 vCPUs, summing to 75 min.", "r²SCAN+U single point (56 atoms, 45 k-points, spin-polarised, cell with vacuum): 14 s on one H100 GPU.", "r²SCAN+U relaxation in a fixed cell, 7 runs (spin-polarised, cell with vacuum): from 2.0 min (56 atoms, 9 k-points, 7 steps) to 23 min (112 atoms, 4 k-points, 21 steps) on 16 vCPUs (AMD EPYC), summing to 71 min.", "r²SCAN+U single point with band energies (84 atoms, 45 k-points, bands at 17 k-points, spin-polarised, cell with vacuum): 9.6 min on 32 vCPUs (AMD EPYC).", "r²SCAN+U single point with band energies, 2 runs (28 atoms, bands at 1 k-point, spin-polarised): 31 s (18 k-points) and 37 s (32 k-points) on 4 vCPUs (AMD EPYC).", "r²SCAN+U single point with band energies, 2 runs (spin-polarised, cell with vacuum): 6.0 min (84 atoms, 16 k-points, bands at 20 k-points) and 15 min (168 atoms, 4 k-points, bands at 14 k-points) on 16 vCPUs (AMD EPYC).", "HSE06 single point with band energies (28 atoms, 18 k-points, bands at 4 k-points, spin-polarised): 61 s on 16 vCPUs (AMD EPYC).", "PBEsol+U single point (28 atoms, 8 k-points, spin-polarised): 13 s on 4 vCPUs (Intel Xeon Platinum 8488C).", "HSE06 single point, 2 runs (spin-polarised): 77 s (28 atoms, 18 k-points) and 48 min (56 atoms, 4 k-points, cell with vacuum) on 16 vCPUs (AMD EPYC).", "HSE06 single point, 2 runs (spin-polarised, cell with vacuum): 84 min (56 atoms, 8 k-points) and 1.8 h (112 atoms, 2 k-points) on 32 vCPUs.", "Together these used 203 vCPU-hours and 14 s of an H100.", "These runs were for 6 cuts of its faces together."]}}